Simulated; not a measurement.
{"material": "amorphous Ge₄₂Si₂₂Te₃₆", "family": "selector and phase-change alloys", "design": {"base": "Ge", "second": "Si", "second_percent": 22, "third": "Te", "third_percent": 36, "fourth": null, "fourth_percent": 0}, "nominal_atomic_percent": {"Ge": 42.0, "Si": 22.0, "Te": 36.0}, "method": "One cell of this glass, which learned potentials quenched from the melt and DFT then relaxed. One cell's values scatter about the glass's. The melts were cooled under a load, which was chosen to bring six trial glasses near their measured densities. So fast a quench leaves more disorder than a real glass has, and the composition may really crystallise or unmix. VASP then calculated the cells in r²SCAN+rVV10 at one k-point, without spin. A learned potential proposes how the ions follow a strain or a field, and directions in which it slides are pinned. That can leave one cell's modulus a fifth too high. The moduli are Voigt's averages, an upper bound. Neighbours are counted within 0.4 Å of the sum of their covalent radii but not across four-membered rings, and their means are over the atoms. The mean bond length averages each kind of bond's median. The formation energy is from the elements' crystals and molecules, with no correction. The electrons' responses are plain r²SCAN's. The spectrum is of independent electrons on a finer mesh, with the empty bands raised by HSE06's shift. Tauc's line is fitted where α is 100,000 to 400,000 per cm. The index is at 1550 nm, from that spectrum alone. The index leaves out the defects' absorption, below the Tauc gap or under 0.25 eV in r²SCAN. A nearly gapless cell's index can be a fifth from the others'.", "check_against_measurements": {"summary": "Against measurements on chalcogenide films and glasses, this method's mean error, and its root-mean-square error in a change, were: density 3% low and 4% (32 cases, and 1 with no value); Young's modulus 14% low and 20% (32 cases); index 7% high and 11% (18 cases); dielectric constant κ 4% high and 24% (8 cases, and 2 with no value); Tauc gap 22% low and 29% (27 cases). Over amorphous materials of all sorts, they were 1% high and 2% for 50 bond lengths, and 1% high and 13% for 53 coordination numbers. Between like materials the Tauc gap did no better than predicting no change. There were too few cases to judge dielectric constant κ. No formation energy or thermal conductivity was compared.", "properties": {"density": {"bar": "met", "least_change_taken_as_resolved": "10%"}, "Young's modulus": {"bar": "missed, with an error in a change of 20%, against a bar of 13% and 44% for predicting no change", "least_change_taken_as_resolved": "22%"}, "refractive index": {"bar": "missed, with an error in a change of 11%, against a bar of 3.5% and 22% for predicting no change", "least_change_taken_as_resolved": "13%"}, "mean bond length": {"bar": "missed, with an error in a change of 2.7% among films, against a bar of 2% and 22% for predicting no change", "least_change_taken_as_resolved": "4%"}, "mean coordination number": {"bar": "missed, with an error in a change of 13% (15% among films), against a bar of 10% and 69% for predicting no change", "least_change_taken_as_resolved": "17%"}}, "failed": {"Tauc gap, between like materials": "an error in a change of 29%, against a bar of 9% and 24% for predicting no change"}}, "atoms_in_the_cell": {"Ge": 42, "Si": 22, "Te": 36}, "density_g_per_cm3": 4.824, "youngs_modulus_gpa": 42.553, "mean_coordination": 3.32, "mean_bond_length_angstrom": 2.537, "formation_energy_ev_per_atom": 0.099, "static_dielectric_constant": 18.945, "refractive_index": 4.295, "tauc_gap_ev": 0.679, "bulk_modulus_gpa": 28.273, "shear_modulus_gpa": 17.033, "electronic_dielectric_constant": 14.709, "hse06_gap_between_levels_at_gamma_ev": 0.781, "failures": [], "structure_from_the_learned_potential": {"cubic_cell_side_angstrom": 14.188, "positions_angstrom": {"Ge": [[7.22, 6.573, 0.193], [3.01, 3.388, 5.212], [10.836, 6.566, 12.09], [1.063, 2.577, 12.036], [7.21, 3.267, 1.653], [11.56, 12.993, 6.076], [10.307, 7.518, 3.673], [9.472, 9.986, 0.765], [3.909, 5.702, 2.042], [10.876, 3.618, 2.936], [13.279, 8.971, 1.713], [4.822, 10.609, 4.51], [0.597, 10.783, 11.143], [9.602, 5.817, 14.145], [7.881, 13.444, 0.597], [11.04, 5.846, 1.976], [0.926, 3.073, 7.834], [6.799, 8.045, 12.519], [8.053, 10.116, 12.976], [12.711, 5.298, 11.085], [12.051, 8.655, 12.324], [4.641, 3.714, 12.544], [5.975, 9.011, 9.132], [9.494, 11.018, 11.154], [3.499, 13.372, 13.155], [5.607, 4.756, 0.482], [3.042, 8.064, 1.808], [7.05, 0.866, 2.293], [4.031, 8.434, 5.514], [1.303, 0.292, 13.001], [6.708, 8.023, 2.141], [2.536, 3.771, 2.791], [6.894, 11.529, 5.517], [8.116, 11.991, 9.363], [10.494, 10.804, 5.452], [1.198, 8.915, 0.33], [12.143, 12.125, 13.91], [7.442, 10.313, 7.646], [0.108, 3.411, 1.931], [9.041, 3.418, 0.018], [3.49, 13.784, 6.946], [3.468, 1.651, 1.858]], "Si": [[0.242, 8.629, 12.226], [7.444, 13.802, 6.089], [11.365, 9.806, 10.355], [5.243, 12.187, 11.969], [9.519, 6.794, 10.04], [12.933, 11.42, 9.748], [10.812, 8.253, 8.714], [6.886, 13.469, 10.839], [8.522, 14.173, 12.528], [8.712, 9.026, 2.798], [0.193, 12.339, 12.971], [9.517, 9.211, 7.013], [2.555, 10.841, 9.754], [5.635, 0.808, 7.079], [8.664, 11.047, 3.933], [11.971, 4.875, 8.829], [7.237, 7.31, 10.32], [9.418, 12.114, 1.93], [10.534, 12.92, 12.215], [4.579, 10.232, 10.77], [11.701, 9.821, 0.131], [6.482, 11.652, 13.906]], "Te": [[12.957, 3.04, 4.298], [10.777, 1.842, 1.064], [12.185, 13.75, 10.471], [5.939, 5.284, 9.733], [2.246, 4.228, 13.661], [12.729, 3.0, 12.26], [12.641, 6.926, 7.505], [4.196, 8.368, 12.437], [1.583, 5.204, 6.501], [4.289, 7.208, 8.189], [1.953, 9.266, 7.928], [9.487, 4.551, 8.902], [5.163, 10.223, 1.583], [1.784, 8.274, 4.117], [5.426, 3.199, 6.268], [13.47, 6.347, 1.291], [1.018, 0.682, 1.456], [0.825, 6.57, 10.922], [6.131, 1.348, 9.533], [4.98, 1.283, 13.85], [2.751, 13.348, 9.418], [11.839, 12.865, 2.233], [2.695, 11.976, 5.221], [13.557, 11.603, 7.342], [12.601, 2.59, 8.047], [8.528, 2.438, 11.893], [8.82, 0.647, 4.27], [8.853, 7.079, 5.825], [2.489, 3.004, 9.889], [1.584, 1.215, 5.987], [1.934, 11.469, 0.512], [12.314, 9.111, 4.37], [8.43, 4.333, 3.7], [5.505, 6.549, 4.035], [9.407, 13.759, 7.829], [4.833, 14.148, 3.373]]}}, "structure_relaxed_by_dft": {"cubic_cell_side_angstrom": 14.168, "positions_angstrom": {"Ge": [[7.221, 6.573, 0.181], [2.952, 3.393, 5.16], [10.754, 6.557, 12.045], [1.108, 2.375, 12.049], [7.232, 3.253, 1.626], [11.432, 13.002, 6.014], [10.211, 7.461, 3.814], [9.528, 9.913, 0.763], [3.916, 5.695, 2.004], [10.982, 3.748, 2.882], [13.401, 9.562, 2.118], [4.762, 10.62, 4.467], [0.589, 10.732, 11.138], [9.608, 5.848, 14.155], [7.926, 13.449, 0.552], [11.159, 6.027, 1.947], [0.915, 3.083, 7.887], [6.791, 7.988, 12.438], [8.136, 10.019, 12.904], [12.607, 5.195, 11.072], [12.048, 8.613, 12.341], [4.685, 3.755, 12.468], [5.878, 9.065, 9.117], [9.514, 10.971, 11.077], [3.652, 13.099, 13.641], [5.613, 4.754, 0.472], [3.166, 8.07, 1.847], [7.037, 0.866, 2.261], [4.177, 8.363, 5.454], [1.504, 0.065, 12.997], [6.736, 8.087, 2.065], [2.554, 3.769, 2.713], [6.831, 11.535, 5.502], [8.112, 12.006, 9.351], [10.395, 10.784, 5.547], [1.32, 8.361, 0.055], [12.041, 12.085, 13.825], [7.341, 10.382, 7.65], [0.112, 3.426, 1.84], [9.097, 3.412, 0.034], [3.445, 13.785, 7.017], [3.475, 1.647, 1.794]], "Si": [[0.233, 8.488, 12.027], [7.427, 13.799, 6.086], [11.394, 9.744, 10.304], [5.205, 12.232, 11.951], [9.426, 6.756, 9.982], [12.927, 11.397, 9.689], [10.744, 8.207, 8.682], [6.866, 13.473, 10.809], [8.523, 0.043, 12.473], [8.729, 8.998, 2.829], [0.14, 12.229, 12.985], [9.368, 9.231, 7.087], [2.548, 10.845, 9.784], [5.611, 0.829, 7.086], [8.638, 11.03, 3.941], [11.847, 4.762, 8.837], [7.138, 7.289, 10.193], [9.409, 12.054, 1.923], [10.486, 12.912, 12.148], [4.558, 10.245, 10.811], [11.801, 9.781, 0.224], [6.618, 11.643, 13.748]], "Te": [[13.039, 3.197, 4.293], [10.827, 1.848, 1.131], [12.162, 13.707, 10.431], [5.941, 5.28, 9.364], [2.215, 4.231, 13.528], [12.757, 2.9, 12.277], [12.432, 6.777, 7.393], [4.158, 8.31, 12.407], [1.51, 5.22, 6.477], [4.043, 7.331, 8.168], [1.824, 9.343, 7.929], [9.34, 4.515, 8.826], [5.489, 10.441, 1.572], [1.878, 7.914, 4.243], [5.386, 3.186, 6.21], [13.69, 6.735, 1.57], [1.012, 0.633, 1.437], [0.679, 6.499, 10.597], [6.144, 1.41, 9.532], [4.959, 1.298, 13.777], [2.849, 13.365, 9.543], [11.86, 12.765, 2.235], [2.698, 12.051, 5.225], [13.598, 12.023, 7.345], [12.575, 2.497, 8.069], [8.663, 2.5, 11.832], [8.804, 0.666, 4.257], [8.49, 7.197, 5.899], [2.533, 2.943, 9.898], [1.561, 1.238, 6.036], [1.41, 11.011, 0.715], [12.138, 9.036, 4.661], [8.493, 4.38, 3.653], [5.606, 6.526, 3.933], [9.399, 13.804, 7.834], [4.82, 14.138, 3.344]]}}, "run_times": ["melt and quench on a learned NEP in LAMMPS, and an anneal on PET-MAD-S 1.6, 6 runs (100 atoms): 840 to 899 s each on 4 vCPUs (AMD EPYC, Intel Xeon).", "r²SCAN+rVV10 relaxation in VASP, 6 runs (100 atoms): 392 to 1,400 s each on 16 vCPUs (AMD EPYC, Intel Xeon).", "r²SCAN response to a field in VASP, with no result: 5,037 s on 16 vCPUs (Intel Xeon).", "r²SCAN+rVV10 elastic constants in VASP, 6 runs (100 atoms): 746 to 2,351 s each on 16 vCPUs (AMD EPYC, Intel Xeon).", "HSE06 levels in VASP, 4 runs (100 atoms): 123 to 267 s each on 16 vCPUs (AMD EPYC, Intel Xeon).", "r²SCAN optical spectrum in VASP, 4 runs (100 atoms): 310 to 666 s each on 16 vCPUs (AMD EPYC).", "r²SCAN response to a field in VASP, 3 runs (100 atoms): 1,400 to 7,358 s each on 16 vCPUs (AMD EPYC, Intel Xeon).", "r²SCAN+rVV10 force constants in VASP, 2 runs (100 atoms): 456 to 518 s each on 16 vCPUs (Intel Xeon)."]}